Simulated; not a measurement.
{"formula": "Mg3Pt2Ga", "space_group": "Ibam", "property": "relaxed structure and formation energy", "method": {"name": "r²SCAN", "program": "our DFT code", "known_error": "On alloys and other crystals with few anions or none in our tests, it missed measured formation enthalpies by 0.05 eV per atom and volumes by 1.5% on average. Its competing phases and elements may have used any of our builds. Put on one zero, their energies agreed within 0.13 meV per atom in nine of ten, but about one magnetic run in fifty ended in another state."}, "notes": ["A learned potential took the relaxation's first steps, and DFT finished it. No distortion of lower symmetry was looked for, except any that an order of spins or orbitals brings, so the crystal may be unstable against one.", "The values with spin–orbit coupling rest on a further run, with no atom moved. All the others leave it out. In our tests on six compounds, our DFT code and VASP differed by 0.01 eV per atom on average in the coupling's effect on the formation energy.", "The hull is built from a list of measured and predicted phases of these elements, in the same method. Most of those were relaxed by a learned potential and then loosely by DFT, which in a few left the potential's cell as it was.", "In our tests the cohesive energies of 22 transition metals missed by 0.4 eV per atom on average, and a compound carries its elements' errors in proportion.", "The states at the Fermi level are averaged over about 0.1 eV.", "A label such as Mg1 counts that element's sites, in the structure's order.", "The formation energy is relative to hcp Mg, fcc Pt and α-Ga."], "values": {"formation_energy_eV_per_atom": -0.673, "energy_above_hull_meV_per_atom": 103, "cohesive_energy_eV_per_atom": 3.9, "band_gap_eV": 0.0, "states_at_fermi_level_per_eV_per_atom": 0.4, "unenhanced_sommerfeld_coefficient_mJ_per_K2_per_mol_of_atoms": 0.94, "density_g_per_cm3": 8.24, "volume_Å3_per_atom": 17.89, "magnetic_order": "none", "formation_energy_with_spin_orbit_eV_per_atom": -0.647, "band_gap_with_spin_orbit_eV": 0.0, "states_at_fermi_level_with_spin_orbit_per_eV_per_atom": 0.39, "dimensions_of_bonding": 3, "is_polar": false, "nearest_neighbours_Å": {"Pt–Ga": 2.53, "Mg–Pt": 2.68}, "neighbours": {"Mg1": "4 Pt at 2.68 Å, 6 Mg (2 at 2.76 and 4 at 3.17 Å) and 2 Ga at 2.76 Å [distorted cuboctahedron]", "Mg2": "5 Pt at 2.72 to 2.97 Å, 6 Mg (2 at 3.17, 2 at 3.31 and 2 at 3.34 Å) and 2 Ga at 3.35 Å", "Pt": "2 Ga at 2.53 Å and 7 Mg at 2.68 to 2.97 Å", "Ga": "4 Pt at 2.53 Å, 2 Ga at 2.76 Å and 2 Mg at 2.76 Å"}, "shortest_distances_of_other_pairs_Å": {"Pt–Pt": 3.7}, "lowest_mixture_of_other_formulas": [{"formula": "Mg2PtGa", "space_group": "P6_3/mmc", "share_of_atoms": 0.667, "formation_energy_eV_per_atom": -0.709, "structure_is_from": "OQMD"}, {"formula": "MgPt", "space_group": "P4/mmm", "share_of_atoms": 0.333, "formation_energy_eV_per_atom": -0.912, "structure_is_by_analogy": true}], "energy_above_that_mixture_meV_per_atom": 103}, "structure": {"cell": {"a": 5.527, "b": 14.067, "c": 5.523}, "sites": [["Mg", "4a", 0, 0, 0.25], ["Mg", "8j", 0.2108, 0.1849, 0], ["Pt", "8j", 0.2232, 0.3779, 0], ["Ga", "4b", 0.5, 0, 0.25]], "relaxed_in": "r²SCAN", "before_relaxation": {"source": "a calculated one from the Alexandria database", "space_group": "Ibam", "cell": {"a": 5.552, "b": 14.232, "c": 5.55}, "sites": [["Mg", "4a", 0, 0, 0.25], ["Mg", "8j", 0.2141, 0.185, 0], ["Pt", "8j", 0.2251, 0.3767, 0], ["Ga", "4b", 0.5, 0, 0.25]]}}, "notes_on_the_results": {"notes": ["Another structure of this formula, one built by analogy with a form of Mg₃Pt₂Al, in space group Fd-3m, lies 95 meV per atom below the crystal. That structure has a formation energy of −0.768 eV per atom and 17.3 Å³ per atom, and is listed with 24 atoms in its primitive cell. On its own mesh of k-points, that structure's gap is zero in r²SCAN.", "No lower state came from starting with parallel or opposed spins."]}, "run_times": {"relaxation_and_ground_state": ["The learned potential PET-MAD, first guess at the structure, which DFT may not use (12 atoms): 16 s on 4 vCPUs (Intel Xeon).", "Our DFT code, r²SCAN single point, 9 runs (12 atoms): from 15 s (147 k-points, light settings) to 58 s (147 k-points, spin-polarised, light settings) on 4 vCPUs (Intel Xeon), summing to 5.0 min.", "Our DFT code, r²SCAN single point, 3 runs (spin-polarised, light settings): from 12 s (12 atoms, 147 k-points) to 20 s (24 atoms, 80 k-points) on 16 vCPUs (Intel Xeon), summing to 45 s.", "Our DFT code, r²SCAN relaxation, 2 runs (12 atoms): 8 s (200 k-points, 6 steps) and 20 s (400 k-points, 4 steps) on 16 vCPUs.", "Our DFT code, r²SCAN single point with band energies (12 atoms, 200 k-points, bands at 162 k-points): 12 s on 16 vCPUs (Intel Xeon).", "Our DFT code, r²SCAN single point with density of states (12 atoms, 128 k-points, 1,024-point k-mesh for the density of states): 17 s on 16 vCPUs (Intel Xeon).", "Our DFT code, r²SCAN+SOC single point with density of states (12 atoms, 128 k-points, 1,024-point k-mesh for the density of states): 48 s on 16 vCPUs (Intel Xeon).", "Together these used 61 vCPU-minutes."]}}